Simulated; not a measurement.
{"formula": "YAg(CO3)2", "space_group": "C2/c", "property": "surface energy and band edges", "of": {"face": "(1 1 -1)", "termination": "YCO2, with O at 0.27 Å beneath it as cut"}, "method": {"name": "r²SCAN on a slab, with HSE06 for the band edges that are marked so", "program": "dft", "known_error": "In our tests on ten faces, ionisation energies were on average 0.4 eV off in HSE06 and 0.8 in r²SCAN, and up to 1.1 and 1.7 too low (MgO), and seven faces' affinities 0.3 and 0.4 eV off on average, and up to 0.9 and 1.2; the surface energy is untested."}, "notes": ["The band edges are the crystal's own, and leave out the face's states in the gap.", "The slab is bare and stoichiometric. A learned potential (PET-OMat) chose its cut and starting positions, from which r²SCAN relaxed it, with its middle held. A reconstruction may have been missed.", "The remaining notes are on the crystal's structure and ground state.", "r²SCAN puts Cu's and Ag's filled d levels too high, so such a compound's gap is typically 0.8 to 1.5 eV too narrow, and can close."], "structure": {"cell": {"a": 9.583, "b": 8.234, "c": 7.195, "beta": 119.97}, "sites": [["Ag", "4e", 0, 0.0704, 0.25], ["Y", "4e", 0, 0.5873, 0.25], ["C", "8f", 0.239, 0.3642, 0.2792], ["O", "8f", 0.0932, 0.3753, 0.1169], ["O", "8f", 0.1537, 0.2151, 0.7327], ["O", "8f", 0.2364, 0.0565, 0.5526]], "relaxed_in": "r²SCAN", "starting_structure": "a calculated one from the Alexandria database", "slab": {"atoms": 60, "thickness_A": 15.9, "surface_cell": {"a": 6.32, "b": 7.56, "gamma": 103.6}}}, "values": {"surface_energy_J_per_m2": 0.74, "ionisation_energy_eV": 6.3, "electron_affinity_eV": 2.67, "ionisation_energy_hse06_eV": 7.18, "electron_affinity_hse06_eV": 2.23, "gap_at_face_eV": 3.38, "filled_surface_states_above_valence_top_eV": 0.25, "tensile_surface_stress_averaged_over_directions_N_per_m": 2.0, "outer_atoms_move_out_from_slab_middle_A": {"C": 0.36, "Y": -0.14, "O": {"least": 0.26, "greatest": 0.76}}}, "ground_state": {"method": "r²SCAN", "program": "dft", "energy_above_hull_meV_per_atom": 9, "magnetic_order": "none"}, "notes_on_the_results": {"notes": ["The cut breaks 8.6 Y–O (2.24 to 2.35 Å) bonds per nm², besides 4.3 Ag–O (2.81 Å) contacts, for the two new faces together.", "Another cut of this face gives 0.83 J/m²."]}, "run_times": {"this_property": ["The learned potential PET-OMat, first guess at the structure, which DFT may not use (20 atoms): 15 s on 4 vCPUs (AMD EPYC).", "The learned potential PET-OMat, screening and relaxations of candidate slabs, 3 runs (at most 128 atoms): from 2.6 min (1 face) to 20 min (12 faces) on 16 vCPUs (AMD EPYC), summing to 27 min.", "r²SCAN relaxation in a fixed cell, 8 runs (cell with vacuum): from 20 s (40 atoms, 9 k-points, 7 steps) to 1.8 min (120 atoms, 6 k-points, 9 steps) on 16 vCPUs (AMD EPYC), summing to 5.9 min.", "r²SCAN single point, 9 runs (cell with vacuum): from 12 s (80 atoms, 2 k-points) to 76 s (120 atoms, 8 k-points) on 16 vCPUs (AMD EPYC), summing to 4.0 min.", "r²SCAN single point, 6 runs: from 12 s (20 atoms, 4×4×4 k-mesh) to 25 s (40 atoms, 4 k-points, cell with vacuum) on 4 vCPUs (AMD EPYC), summing to 2.0 min.", "r²SCAN single point with band energies, 4 runs (cell with vacuum): from 38 s (60 atoms, 12 k-points, bands at 20 k-points) to 2.3 min (120 atoms, 8 k-points, bands at 17 k-points) on 16 vCPUs (AMD EPYC), summing to 4.3 min.", "r²SCAN single point with band energies, 2 runs (20 atoms, bands at 1 k-point): 7 s (3×3×3 k-mesh) and 9 s (32 k-points) on 4 vCPUs (AMD EPYC).", "HSE06 single point with band energies (20 atoms, 3×3×3 k-mesh, bands at 2 k-points): 23 s on 16 vCPUs (AMD EPYC).", "HSE06 single point, 4 runs (cell with vacuum): from 33 s (40 atoms, 4 k-points) to 56 s (80 atoms, 2 k-points) on 16 vCPUs (AMD EPYC), summing to 2.7 min.", "Together these used 12 vCPU-hours.", "These runs were for 4 cuts of its faces together."]}}